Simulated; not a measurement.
{"formula": "Sr2Ca", "space_group": "C2/m", "property": "plasma frequency and Fermi velocity", "method": {"name": "r²SCAN", "program": "The DFT code and BoltzTraP2 26.3.1", "known_error": "In our tests on 28 metals, its plasma frequencies missed the measured ones by 13% in the median and were mostly too high, most of all in the magnets Fe and FeSn, at 1.7 and 2.6 times the measured."}, "notes": ["BoltzTraP2 interpolated the bands from 3838 irreducible k-points. The sums over the Fermi surface are at 300 K, without spin–orbit coupling. The plasma frequency is Drude's, unscreened. All electrons are taken to have one mean free path λ, which isn't calculated. Correlations that make electrons heavier are left out.", "These are the figures of the magnetic order that is given, and can change much with that order."], "caution": "The crystal's structure or ground state is in some doubt; see the notes after the results.", "structure": {"cell": {"a": 15.445, "b": 4.225, "c": 9.91, "beta": 105.27}, "sites": [["Sr", "4i", 0.1363, 0, 0.0304], ["Sr", "4i", 0.187, 0, 0.6323], ["Ca", "4i", 0.4719, 0, 0.694]], "relaxed_in": "r²SCAN", "starting_structure": "a calculated one from the Alexandria database"}, "values": {"plasma_frequency_eV": 0.95, "rms_fermi_velocity_1e5_m_per_s": 1.94, "resistivity_times_mean_free_path_1e-16_ohm_m2": 120, "lowest_plasma_frequency_eV": 0.69, "highest_plasma_frequency_eV": 1.31, "resistivity_times_mean_free_path_along_best_axis_1e-16_ohm_m2": 66.9, "resistivity_times_mean_free_path_along_worst_axis_1e-16_ohm_m2": 208}, "ground_state": {"method": "r²SCAN", "program": "dft", "energy_above_hull_meV_per_atom": 12, "magnetic_order": "antiferromagnetic"}, "notes_on_the_results": {"notes": ["The plasma frequency is 1.31 eV along [10−1], 0.71 at 25° from [101] and 0.69 along b, with a root mean square of 0.95. On their own k-mesh, these sums have 0.48 states per eV and atom at the Fermi level.", "The resistivity times λ is 66.9 × 10⁻¹⁶ Ω m² along [10−1], 189 at 24° from [101] and 208 along b, with a harmonic mean of 120.", "The remaining notes are on the crystal's structure and ground state.", "The crystal lies 12 meV per atom above another structure of this formula, one from our own calculations in space group P-3m1.", "Only some starts reach its moments, and DFT often gives such a metal moments that the real one lacks, so this one's may not be real."]}, "run_times": {"this_property": ["r²SCAN single point with band energies, 11 runs (6 atoms, 288 k-points, spin-polarised): from 47 s (bands at 320 k-points) to 2.8 min (bands at 214 k-points) on 16 vCPUs, summing to 17 min.", "BoltzTraP2, band interpolation and Boltzmann transport, 4 runs (6 atoms, 13 bands): from 4 s (80 irreducible k-points) to 13 s (1,564 irreducible k-points) on 4 vCPUs (AMD EPYC), summing to 25 s.", "BoltzTraP2, band interpolation and Boltzmann transport (6 atoms, 13 bands, 3,838 irreducible k-points): 49 s on 32 vCPUs (AMD EPYC).", "Together these used 5.1 vCPU-hours."]}}